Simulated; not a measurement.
{"formula": "YScCr2B8", "space_group": "P2/m", "property": "Bader charges", "method": {"name": "r²SCAN, with Bader's analysis of the density", "program": "our DFT code", "known_error": "In our tests on over 100 crystals, our DFT code's and VASP's mean charges of an element differed by 0.01 e in the median, and by about 0.3 e at most, in perchlorates, where our DFT code's match a calculation with all the electrons."}, "notes": ["Sites are numbered by element in the order of the structure's list, and are given only where an element's atoms differ by 0.05 e or more.", "A Bader charge is not an oxidation state: in a salt it's usually smaller, and in an alloy it also counts how the atoms share the space.", "Our own script averages the atoms' charges, and gives any maximum of the density on a bond between two like atoms of a non-metal or metalloid to those atoms.", "Electrons between the atoms, as in an electride, count as an atom's unless the density has a maximum there.", "The remaining notes are on the crystal's structure and ground state.", "r²SCAN puts the magnetic metals Cr, Fe and Co too low in energy beside many of their compounds, so one that has been made can seem unstable, most of all where that element is among its competing phases.", "r²SCAN can give a metal moments that are too large, or that the real one lacks, and can choose the wrong order."], "values": {"mean_charges_e": {"Y": 1.74, "Sc": 1.7, "Cr": 0.89, "B": -0.65}, "charges_of_unlike_sites_e": {"B1": -0.64, "B2": -0.72, "B3": -0.62, "B4": -0.64, "B5": -0.67, "B6": -0.58, "B7": -0.71, "B8": -0.64}, "mean_basin_volumes_Å3": {"Y": 12.2, "Sc": 9.6, "Cr": 9.3, "B": 9.1}}, "structure": {"cell": {"a": 5.877, "b": 3.388, "c": 11.352, "beta": 90.31}, "sites": [["Y", "2m", 0.1254, 0, 0.1525], ["Sc", "2m", 0.3753, 0, 0.6496], ["Cr", "2m", 0.1283, 0, 0.4183], ["Cr", "2m", 0.3731, 0, 0.9157], ["B", "2n", 0.0263, 0.5, 0.6905], ["B", "2n", 0.1164, 0.5, 0.5477], ["B", "2n", 0.1375, 0.5, 0.9674], ["B", "2n", 0.2173, 0.5, 0.8123], ["B", "2n", 0.2886, 0.5, 0.3171], ["B", "2n", 0.3662, 0.5, 0.4688], ["B", "2n", 0.3878, 0.5, 0.0473], ["B", "2n", 0.4787, 0.5, 0.1949]], "relaxed_in": "r²SCAN", "starting_structure": "a calculated one from the Open Quantum Materials Database"}, "ground_state": {"method": "r²SCAN", "program": "our DFT code", "energy_above_hull_meV_per_atom": 10, "magnetic_order": "antiferromagnetic"}, "run_times": {"this_property": ["Our DFT code, r²SCAN single point with Bader charges (24 atoms, 360 k-points, spin-polarised): 1.9 min on 16 vCPUs (AMD EPYC)."]}}